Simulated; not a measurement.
{"formula": "Al7BN8", "space_group": "Cm", "property": "a dopant's or impurity's charge states, levels and formation energy", "of": {"defect": "interstitial Ag"}, "series": ["Guests between the atoms in Al7BN8 (Cm)", "Ag between the atoms in different crystals"], "results": {"r²SCAN": {"method": {"name": "r²SCAN supercell at one k-point, searched from several starting structures in PBEsol, with more supplied afterwards, corrected for its size, and set against HSE06's band edges, with the energies of the states that are stable or nearly so from a larger supercell of 240 atoms", "program": "VASP 6.6.1 for the supercells and the alignment of the band edges, and our DFT code for the host's permittivities, gap in HSE06 and competing phases, with our own scripts for the search, the relaxations and the size correction", "known_error": "As it's run here, against 10 measured levels of interstitials (all in Si or Ge), this method was 0.08 eV off on average, or 7% of the gap (18% at worst), where guessing mid-gap is 27% off. Any that it didn't find in the gap (2) count as at its edge. That passed our mark. As it's run here, against 33 measured levels of 4d and 5d metals on a site (21 in Si or Ge), this method was 0.18 eV off on average, or 14% of the gap (35% at worst), and mostly too high, where guessing mid-gap is 26% off. Any that it didn't find in the gap (5) count as at its edge. That passed our mark. The tests of the method as it's run here weren't blind: the calculation, and our rules for which values count, were refined after results on those cases had been seen, though nothing was fitted to them. Formation energies were checked only for 8 interstitial 3d metals in Si, and were 0.43 eV (16%) from measured ones on average, and mostly too low.", "formation_energies": "They are VASP's, all lowered by 0.08 eV, which is our DFT code's difference from it on single points at a charge of +1, each with its own elements. That is because VASP's PAW files here are lighter."}, "values": {"host_band_gap_in_HSE06_eV": 5.08, "stable_charges": [3, 2, 1, -1, -2, -3], "further_charges_may_be_stable": true, "transition_levels": [{"charges": "+3/+2", "above_valence_band_eV": 0.44, "below_conduction_band_eV": 4.64}, {"charges": "+2/+1", "above_valence_band_eV": 1.36, "below_conduction_band_eV": 3.73}, {"charges": "+1/-1", "above_valence_band_eV": 3.92, "below_conduction_band_eV": 1.16}, {"charges": "-1/-2", "above_valence_band_eV": 4.56, "below_conduction_band_eV": 0.53}, {"charges": "-2/-3", "above_valence_band_eV": 4.81, "below_conduction_band_eV": 0.28}], "formation_energy_with_fermi_level_at_valence_band_top_eV": {"+4": -0.21, "+3": -0.48, "+2": -0.04, "+1": 1.32, "0": 5.8, "-1": 9.17, "-2": 13.72, "-3": 18.54}, "formation_energy_with_fermi_level_in_mid_gap_eV": 3.86, "growth_for_these_energies": {"favours_the_defect": "most", "chemical_potentials_from_elements_at_0_K_eV": {"Ag": 0.0}, "in_equilibrium_with": ["elemental Ag"]}, "unpaired_electrons": {"+3": 0, "+2": 1, "+1": 0, "-1": 0, "-2": 1, "-3": 0}, "capture_of_a_carrier": {"charge_before": 2, "captures": "electron", "zero_phonon_line_eV": 3.73, "relaxation_energy_eV": 0.63, "mean_phonon_energy_meV": 79, "huang_rhys_factor": 7.9, "classical_barrier_to_nonradiative_capture_eV": 3.84, "emission_peak_if_radiative_eV": 3.1, "emission_width_at_300_K_eV": 0.55}}, "bader_charges": {"method": "Bader's partition of r²SCAN's density in our DFT code, on VASP's structures and spins, in units of e. They are usually much smaller than formal charges.", "by_the_cell's_charge": {"+3": {"guest": 0.76, "nearest_neighbours": [{"element": "N", "count": 4, "mean_charge": -2.13, "in_the_perfect_crystal": -2.41}]}, "+2": {"guest": 0.6, "nearest_neighbours": [{"element": "N", "count": 4, "mean_charge": -2.23, "in_the_perfect_crystal": -2.41}]}, "+1": {"guest": 0.4, "nearest_neighbours": [{"element": "N", "count": 4, "mean_charge": -2.34, "in_the_perfect_crystal": -2.41}]}, "−1": {"guest": 0.22, "nearest_neighbours": [{"element": "B", "count": 1, "mean_charge": 0.88, "in_the_perfect_crystal": 2.16}, {"element": "N", "count": 3, "mean_charge": -2.33, "in_the_perfect_crystal": -2.41}]}, "−2": {"guest": 0.19, "nearest_neighbours": [{"element": "B", "count": 1, "mean_charge": 0.23, "in_the_perfect_crystal": 2.16}, {"element": "N", "count": 3, "mean_charge": -2.34, "in_the_perfect_crystal": -2.41}]}, "−3": {"guest": 0.05, "nearest_neighbours": [{"element": "B", "count": 1, "mean_charge": -0.22, "in_the_perfect_crystal": 2.16}, {"element": "N", "count": 3, "mean_charge": -2.37, "in_the_perfect_crystal": -2.41}]}}}, "second_code": {"method": "Our DFT code repeated the stable states in r²SCAN as single points on VASP's structures and spins, with its own PAW files and its own energies of the elements. It then searched each for a lower electronic state, with the spin free and the atoms held. The structures, the band edges, any change in a larger supercell and any hydrogen-like estimate are taken from the first calculation, so those aren't checked.", "levels_above_valence_band": {"(+3/+2)": {"VASP_eV": 0.44, "dft_eV": 0.42, "difference_as_percent_of_the_gap": -0.4}, "(+2/+1)": {"VASP_eV": 1.36, "dft_eV": 1.32, "difference_as_percent_of_the_gap": -0.7}, "(+1/−1)": {"VASP_eV": 3.92, "dft_eV": 3.93, "difference_as_percent_of_the_gap": 0.1}, "(−1/−2)": {"VASP_eV": 4.56, "dft_eV": 4.55, "difference_as_percent_of_the_gap": -0.2}, "(−2/−3)": {"VASP_eV": 4.81, "dft_eV": 4.79, "difference_as_percent_of_the_gap": -0.5}}, "formation_energy_from_the_elements_in_mid_gap": {"VASP_eV": 3.94, "dft_eV": 3.86, "difference_as_percent": -2.0}, "search_by_charge": {"+3": "It found no state more than 0.05 eV lower.", "+2": "It found no state more than 0.05 eV lower.", "+1": "It found no state more than 0.05 eV lower.", "−1": "It found no state more than 0.05 eV lower.", "−2": "It found no state more than 0.05 eV lower.", "−3": "It found no state more than 0.05 eV lower."}}, "g0w0": {"method": "Our DFT code ran G₀W₀ from r²SCAN, without spin–orbit coupling, on the host's own cell, with a k-mesh of 3×3×3, and on the defect's closed shells, with the supercell's 96 sites and one k-point. A closed shell's quasiparticle gives the level with the atoms held, and our own code corrects that for the cell's size, taking its charge as a point. VASP's energy of the relaxation that follows is added where an electron leaves, and subtracted where one arrives. A level that takes several electrons at once is the mean of its steps. These levels weren't converged in the cell's size or checked against measurements, and a d or f level can depend strongly on the functional from which G₀W₀ starts.", "host's_gap_eV": 5.84, "levels": {"(+3/+2)": {"r²SCAN's_level_as_percent_of_HSE06's_gap": 9, "G₀W₀'s_level_above_its_valence_band_eV": 0.41, "as_percent_of_its_gap": 7, "steps": [{"from_charge": 3, "to_charge": 2, "G₀W₀'s_level_with_the_atoms_held_eV": 0.94, "r²SCAN's_relaxation_energy_eV": 0.58, "change_in_a_larger_supercell_eV": 0.05}]}, "(+2/+1)": {"r²SCAN's_level_as_percent_of_HSE06's_gap": 27, "G₀W₀'s_level_above_its_valence_band_eV": 1.34, "as_percent_of_its_gap": 23, "steps": [{"from_charge": 1, "to_charge": 2, "G₀W₀'s_level_with_the_atoms_held_eV": 0.92, "r²SCAN's_relaxation_energy_eV": 0.55, "change_in_a_larger_supercell_eV": -0.13}]}, "(+1/−1)": {"r²SCAN's_level_as_percent_of_HSE06's_gap": 77, "G₀W₀'s_level_above_its_valence_band_eV": 4.24, "as_percent_of_its_gap": 73, "steps": [{"from_charge": 1, "to_charge": 0, "G₀W₀'s_level_with_the_atoms_held_eV": 5.64, "r²SCAN's_relaxation_energy_eV": 0.51, "change_in_a_larger_supercell_eV": -0.12}, {"from_charge": -1, "to_charge": 0, "G₀W₀'s_level_with_the_atoms_held_eV": 1.98, "r²SCAN's_relaxation_energy_eV": 1.73, "change_in_a_larger_supercell_eV": -0.23}]}, "(−1/−2)": {"r²SCAN's_level_as_percent_of_HSE06's_gap": 90, "G₀W₀'s_level_above_its_valence_band_eV": 4.96, "as_percent_of_its_gap": 85, "steps": [{"from_charge": -1, "to_charge": -2, "G₀W₀'s_level_with_the_atoms_held_eV": 6.18, "r²SCAN's_relaxation_energy_eV": 1.41, "change_in_a_larger_supercell_eV": 0.19}]}, "(−2/−3)": {"r²SCAN's_level_as_percent_of_HSE06's_gap": 95, "G₀W₀'s_level_above_its_valence_band_eV": 5.07, "as_percent_of_its_gap": 87, "steps": [{"from_charge": -3, "to_charge": -2, "G₀W₀'s_level_with_the_atoms_held_eV": 4.35, "r²SCAN's_relaxation_energy_eV": 0.65, "change_in_a_larger_supercell_eV": 0.07}]}}}}, "HSE06": {"method": {"name": "HSE06 supercell at one k-point, with the atoms relaxed from where r²SCAN left them after a search in PBEsol, and from the structures that were supplied afterwards, and corrected for its size, with r²SCAN's changes of energy in a larger supercell of 240 atoms", "program": "Our DFT code, after the semilocal runs in VASP 6.6.1, with our own scripts for the search, the relaxations and the size correction", "known_error": "As it's run here, against 9 measured levels of interstitials (all in Si or Ge), this method was 0.13 eV off on average, or 12% of the gap (28% at worst), where guessing mid-gap is 26% off. Any that it didn't find in the gap (2) count as at its edge. That missed our pass mark, since it lacked over a fifth of the levels. It gave no value for 1 more. As it's run here, against 33 measured levels of 4d and 5d metals on a site (21 in Si or Ge), this method was 0.12 eV off on average, or 10% of the gap (32% at worst), and mostly too high, where guessing mid-gap is 26% off. Any that it didn't find in the gap (6) count as at its edge. That passed our mark. The tests of the method as it's run here weren't blind: the calculation, and our rules for which values count, were refined after results on those cases had been seen, though nothing was fitted to them."}, "values": {"host_band_gap_eV": 5.04, "stable_charges": [3, 2, 1, -1, -2, -3], "further_charges_may_be_stable": true, "transition_levels": [{"charges": "+3/+2", "above_valence_band_eV": 0.07, "below_conduction_band_eV": 4.97}, {"charges": "+2/+1", "above_valence_band_eV": 1.02, "below_conduction_band_eV": 4.02}, {"charges": "+1/-1", "above_valence_band_eV": 3.9, "below_conduction_band_eV": 1.15}, {"charges": "-1/-2", "above_valence_band_eV": 4.49, "below_conduction_band_eV": 0.56}, {"charges": "-2/-3", "above_valence_band_eV": 4.62, "below_conduction_band_eV": 0.43}], "capture_of_a_carrier": {"charge_before": 2, "captures": "electron", "zero_phonon_line_eV": 4.02, "relaxation_energy_eV": 0.65, "mean_phonon_energy_meV": 78, "huang_rhys_factor": 8.3, "classical_barrier_to_nonradiative_capture_eV": 4.36, "emission_peak_if_radiative_eV": 3.37, "emission_width_at_300_K_eV": 0.56}}}, "DD-RSH-CAM": {"method": {"name": "DD-RSH-CAM supercell at one k-point, with the atoms relaxed from where r²SCAN left them after a search in PBEsol, and from the structures that were supplied afterwards, and corrected for its size, with r²SCAN's changes of energy in a larger supercell of 240 atoms", "program": "Our DFT code, after the semilocal runs in VASP 6.6.1, with our own scripts for the search, the relaxations and the size correction", "known_error": "As it's run here, against 9 measured levels of interstitials (all in Si or Ge), this method was 0.23 eV off on average, or 20% of the gap (54% at worst), and mostly too high, where guessing mid-gap is 26% off. Any that it didn't find in the gap (2) count as at its edge. That missed our pass mark, since it lacked over a fifth of the levels. It gave no value for 1 more. As it's run here, against 31 measured levels of 4d and 5d metals on a site (21 in Si or Ge), this method was 0.17 eV off on average, or 13% of the gap (32% at worst), and mostly too high, where guessing mid-gap is 25% off. Any that it didn't find in the gap (6) count as at its edge. That passed our mark. It gave no value for 2 more. The tests of the method as it's run here weren't blind: the calculation, and our rules for which values count, were refined after results on those cases had been seen, though nothing was fitted to them."}, "values": {"host_band_gap_eV": 5.89, "stable_charges": [4, 3, 2, 1, -1, -2, -3], "further_charges_may_be_stable": true, "transition_levels": [{"charges": "+4/+3", "above_valence_band_eV": 0.02, "below_conduction_band_eV": 5.87}, {"charges": "+3/+2", "above_valence_band_eV": 0.51, "below_conduction_band_eV": 5.38}, {"charges": "+2/+1", "above_valence_band_eV": 1.46, "below_conduction_band_eV": 4.44}, {"charges": "+1/-1", "above_valence_band_eV": 4.67, "below_conduction_band_eV": 1.23}, {"charges": "-1/-2", "above_valence_band_eV": 5.09, "below_conduction_band_eV": 0.8}, {"charges": "-2/-3", "above_valence_band_eV": 5.24, "below_conduction_band_eV": 0.65}], "capture_of_a_carrier": {"charge_before": 2, "captures": "electron", "zero_phonon_line_eV": 4.44, "relaxation_energy_eV": 0.67, "mean_phonon_energy_meV": 79, "huang_rhys_factor": 8.5, "classical_barrier_to_nonradiative_capture_eV": 5.28, "emission_peak_if_radiative_eV": 3.77, "emission_width_at_300_K_eV": 0.57}}}}, "agreement": "The functionals r²SCAN, HSE06 and DD-RSH-CAM agree that this defect can turn positive (a donor level) or negative (an acceptor level), but not on its charges: in r²SCAN and HSE06 it is stable at a charge of +3, +2, +1, −1, −2 and −3; in DD-RSH-CAM at +4, +3, +2, +1, −1, −2 and −3. A level counts here however deep it is, and needn't dope the crystal. Further charges may be stable in each. Of the levels that can be compared, (+3/+2) differs most: r²SCAN, HSE06 and DD-RSH-CAM put it 9%, 1% and 9% of the way up their gaps, and differ by 8% of the gap. These results aren't independent: they share the structures that were supplied, the hybrids otherwise start from r²SCAN's structures and spins, or from each other's, and try no other charge, and r²SCAN takes HSE06's band edges.", "formation_energy_from_the_elements_in_mid_gap": {"about": "The guest comes from its element at 0 K, and any atom that it replaces returns to its own, so no compound limits their chemical potentials. The Fermi level is in the middle of HSE06's gap, and each method has its own lowest charge there. The elements have r²SCAN's structures and magnetic orders in each method, but for weak moments and moves worth under 0.05 eV, and any change that r²SCAN found in a larger supercell is added in each. Unless it's noted otherwise, the r²SCAN and rev-vdW-DF2 values are VASP's, shifted by our DFT code's difference from it on single points in r²SCAN. The HSE06 value comes from the same code and supercells as its levels, with no dispersion forces. The rev-vdW-DF2 value comes from single points in VASP on r²SCAN's structures and spins, at each charge within 0.5 eV of the lowest in r²SCAN. HSE06's and rev-vdW-DF2's formation energies haven't been checked against measurements.", "r²SCAN": {"program": "VASP, shifted towards our DFT code", "charge": 1, "energy_eV": 3.86}, "HSE06": {"program": "our DFT code", "charge": 1, "energy_eV": 3.75, "by_charge_with_fermi_level_at_valence_band_top_eV": {"+3": 0.14, "+2": 0.21, "+1": 1.23, "−1": 9.03, "−2": 13.51, "−3": 18.13}}, "rev-vdW-DF2": {"program": "VASP, shifted towards our DFT code", "charge": 1, "energy_eV": 4.5}, "agreement": {"on_the_sign": "they agree", "spread_eV": 0.75, "spread_as_percent_of_the_mean_size": 19}}, "explaining_quantities": {"about": "These are for the first supercell, and the charges that came out stable, except those whose energy is only an estimate. Each functional relaxes from the last one's structure, and stops once it's predicted to gain under 8 meV more (16 in r²SCAN, after its first step), so distances may be a few hundredths of an Å off its own minimum, or still the last one's. One k-point can split bonds that should be equal, by as much as 6% for a soft centre in a narrow gap, and so a splitting of that size doesn't show a real distortion. A guest's move off its site may be false too. Orbitals are Kohn–Sham ones at the supercell's one k-point, which misses the band edges, and count from that functional's own valence-band top with no correction for the cell's charge, so they aren't transition levels. The nearest atoms needn't all be bonded.", "host_band_edges_on_r²SCAN's_structure_with_the_mean_potentials_aligned": {"r²SCAN": {"valence_band_top_eV": 0.0, "conduction_band_bottom_eV": 4.35}, "HSE06": {"valence_band_top_eV": -0.65, "conduction_band_bottom_eV": 4.43}}, "host_static_permittivity_in_r²SCAN_principal_values": [8.9, 9.5, 9.6], "r²SCAN": {"moments_and_shares": "within VASP's atomic spheres", "by_charge": {"+3": {"nearest_atoms_Å": {"N": [2.11, 2.1, 2.14, 2.44]}, "largest_move_of_a_host_atom_Å": 3.64, "the_cell's_moment_μB": 0, "highest_filled_orbital": {"eV": -0.06, "percent_on_the_guest": 23}, "lowest_empty_orbital": {"eV": 0.7, "percent_on_the_guest": 35}}, "+2": {"nearest_atoms_Å": {"N": [2.17, 2.18, 2.18, 2.41]}, "largest_move_of_a_host_atom_Å": 3.63, "the_cell's_moment_μB": 1, "moment_on_the_guest_μB": 0.27, "highest_filled_orbital": {"eV": 0.69, "percent_on_the_guest": 35}, "lowest_empty_orbital": {"eV": 1.4, "percent_on_the_guest": 40}}, "+1": {"nearest_atoms_Å": {"N": [2.2, 2.27, 2.27, 2.38]}, "largest_move_of_a_host_atom_Å": 3.62, "the_cell's_moment_μB": 0, "highest_filled_orbital": {"eV": 1.35, "percent_on_the_guest": 44}, "lowest_empty_orbital": {"eV": 4.49, "percent_on_the_guest": 3}}, "-1": {"nearest_atoms_Å": {"B": [1.96], "N": [2.22, 2.27, 2.29]}, "largest_move_of_a_host_atom_Å": 1.56, "the_cell's_moment_μB": 0, "highest_filled_orbital": {"eV": 1.55, "percent_on_the_guest": 39}, "lowest_empty_orbital": {"eV": 4.23, "percent_on_the_guest": 15}}, "-2": {"nearest_atoms_Å": {"B": [2.04], "N": [2.27, 2.27, 2.32]}, "largest_move_of_a_host_atom_Å": 1.95, "the_cell's_moment_μB": 1, "moment_on_the_guest_μB": 0.08, "highest_filled_orbital": {"eV": 2.67, "percent_on_the_guest": 23}, "lowest_empty_orbital": {"eV": 3.72, "percent_on_the_guest": 21}}, "-3": {"nearest_atoms_Å": {"B": [2.04], "N": [2.29, 2.29, 2.38]}, "largest_move_of_a_host_atom_Å": 2.0, "the_cell's_moment_μB": 0, "highest_filled_orbital": {"eV": 3.01, "percent_on_the_guest": 21}, "lowest_empty_orbital": {"eV": 4.1, "percent_on_the_guest": 14}}}}, "HSE06": {"moments_and_shares": "Hirshfeld's and Voronoi's, in our DFT code", "by_charge": {"+3": {"nearest_atoms_Å": {"N": [2.08, 2.08, 2.12, 2.45]}, "largest_move_of_a_host_atom_Å": 3.64, "the_cell's_moment_μB": 0, "highest_filled_orbital": {"eV": -0.12, "percent_on_the_guest": 11}, "lowest_empty_orbital": {"eV": 1.44, "percent_on_the_guest": 27}}, "+2": {"nearest_atoms_Å": {"N": [2.16, 2.17, 2.17, 2.4]}, "largest_move_of_a_host_atom_Å": 3.63, "the_cell's_moment_μB": 1, "moment_on_the_guest_μB": 0.3, "highest_filled_orbital": {"eV": 0.55, "percent_on_the_guest": 21}, "lowest_empty_orbital": {"eV": 2.14, "percent_on_the_guest": 30}}, "+1": {"nearest_atoms_Å": {"N": [2.21, 2.27, 2.27, 2.39]}, "largest_move_of_a_host_atom_Å": 3.62, "the_cell's_moment_μB": 0, "highest_filled_orbital": {"eV": 1.23, "percent_on_the_guest": 27}, "lowest_empty_orbital": {"eV": 5.25, "percent_on_the_guest": 1}}, "-1": {"nearest_atoms_Å": {"B": [1.98], "N": [2.23, 2.27, 2.28]}, "largest_move_of_a_host_atom_Å": 1.56, "the_cell's_moment_μB": 0, "highest_filled_orbital": {"eV": 1.56, "percent_on_the_guest": 26}, "lowest_empty_orbital": {"eV": 5.1, "percent_on_the_guest": 8}}, "-2": {"nearest_atoms_Å": {"B": [2.06], "N": [2.27, 2.27, 2.32]}, "largest_move_of_a_host_atom_Å": 1.96, "the_cell's_moment_μB": 1, "moment_on_the_guest_μB": 0.11, "highest_filled_orbital": {"eV": 2.85, "percent_on_the_guest": 12}, "lowest_empty_orbital": {"eV": 4.46, "percent_on_the_guest": 10}}, "-3": {"nearest_atoms_Å": {"B": [2.07], "N": [2.29, 2.29, 2.37]}, "largest_move_of_a_host_atom_Å": 2.0, "the_cell's_moment_μB": 0, "highest_filled_orbital": {"eV": 3.16, "percent_on_the_guest": 11}, "lowest_empty_orbital": {"eV": 4.96, "percent_on_the_guest": 7}}}}, "DD-RSH-CAM": {"moments_and_shares": "Hirshfeld's and Voronoi's, in our DFT code", "by_charge": {"+4": {"nearest_atoms_Å": {"N": [2.2, 2.22, 2.22, 2.26]}, "largest_move_of_a_host_atom_Å": 3.62, "the_cell's_moment_μB": 1, "moment_on_the_guest_μB": 0.12, "highest_filled_orbital": {"eV": -0.4, "percent_on_the_guest": 0}, "lowest_empty_orbital": {"eV": 2.14, "percent_on_the_guest": 18}}, "+3": {"nearest_atoms_Å": {"N": [2.13, 2.19, 2.2, 2.35]}, "largest_move_of_a_host_atom_Å": 3.64, "the_cell's_moment_μB": 0, "highest_filled_orbital": {"eV": -0.02, "percent_on_the_guest": 15}, "lowest_empty_orbital": {"eV": 2.49, "percent_on_the_guest": 20}}, "+2": {"nearest_atoms_Å": {"N": [2.18, 2.19, 2.19, 2.41]}, "largest_move_of_a_host_atom_Å": 3.63, "the_cell's_moment_μB": 1, "moment_on_the_guest_μB": 0.27, "highest_filled_orbital": {"eV": 0.55, "percent_on_the_guest": 16}, "lowest_empty_orbital": {"eV": 3.1, "percent_on_the_guest": 28}}, "+1": {"nearest_atoms_Å": {"N": [2.23, 2.29, 2.29, 2.41]}, "largest_move_of_a_host_atom_Å": 3.62, "the_cell's_moment_μB": 0, "highest_filled_orbital": {"eV": 1.19, "percent_on_the_guest": 22}, "lowest_empty_orbital": {"eV": 6.28, "percent_on_the_guest": 1}}, "-1": {"nearest_atoms_Å": {"B": [2.01], "N": [2.24, 2.28, 2.31]}, "largest_move_of_a_host_atom_Å": 1.56, "the_cell's_moment_μB": 0, "highest_filled_orbital": {"eV": 1.6, "percent_on_the_guest": 23}, "lowest_empty_orbital": {"eV": 6.08, "percent_on_the_guest": 7}}, "-2": {"nearest_atoms_Å": {"B": [2.1], "N": [2.28, 2.29, 2.33]}, "largest_move_of_a_host_atom_Å": 1.96, "the_cell's_moment_μB": 1, "moment_on_the_guest_μB": 0.1, "highest_filled_orbital": {"eV": 3.01, "percent_on_the_guest": 11}, "lowest_empty_orbital": {"eV": 5.42, "percent_on_the_guest": 10}}, "-3": {"nearest_atoms_Å": {"B": [2.1], "N": [2.3, 2.3, 2.39]}, "largest_move_of_a_host_atom_Å": 2.01, "the_cell's_moment_μB": 0, "highest_filled_orbital": {"eV": 3.38, "percent_on_the_guest": 10}, "lowest_empty_orbital": {"eV": 5.91, "percent_on_the_guest": 6}}}}}, "structure": {"host": {"relaxed_in": "r²SCAN", "relaxed_by": "our DFT code", "cell": {"a": 9.766, "b": 6.092, "c": 7.183, "beta": 132.7}, "sites": [["Al", "2a", 0, 0, 0], ["Al", "2a", 0.0951, 0, 0.6771], ["Al", "2a", 0.5158, 0, 0.004], ["Al", "4b", 0.2637, 0.2519, 0.5113], ["Al", "4b", 0.3422, 0.2447, 0.1726], ["B", "2a", 0.5887, 0, 0.6741], ["N", "2a", 0.3234, 0, 0.0039], ["N", "2a", 0.4203, 0, 0.671], ["N", "2a", 0.7938, 0, 0.9766], ["N", "2a", 0.9055, 0, 0.6749], ["N", "4b", 0.0727, 0.2707, 0.5221], ["N", "4b", 0.1504, 0.2458, 0.1743]], "starting_structure": "an ordered model of a disordered alloy, made by putting other elements into a structure from the Materials Project or the Crystallography Open Database and relaxing it with the learned potential PET-OMat"}, "defect_in_r²SCAN": {"supercell_vectors_Å": [[9.766, 0.0, 0.005], [4.883, -9.137, 0.003], [-0.018, 0.0, -10.558]], "the_16_nearest_atoms_from_the_guest_by_charge_Å": {"+3": [["N", 0.47, -1.92, -0.72], ["N", 0.47, 1.92, -0.72], ["N", -2.12, 0.0, 0.26], ["N", 0.45, 0.0, 2.4], ["N", 2.69, 0.0, 0.25], ["Al", -0.24, 1.6, -2.4], ["Al", -0.24, -1.6, -2.4], ["Al", 2.33, 1.63, -0.61], ["Al", 2.33, -1.63, -0.61], ["Al", 2.32, 0.0, 2.06], ["N", 0.44, 0.0, -3.12], ["Al", -2.69, -1.58, -0.57], ["Al", -2.69, 1.58, -0.57], ["Al", -0.22, -3.23, 0.33], ["Al", -0.22, 3.23, 0.33], ["Al", -2.6, 0.0, 2.08]], "+2": [["N", -2.16, 0.0, 0.23], ["N", 0.6, -1.93, -0.81], ["N", 0.6, 1.93, -0.81], ["N", 0.56, 0.0, 2.34], ["N", 2.86, 0.0, 0.2], ["Al", -0.14, 1.59, -2.44], ["Al", -0.14, -1.58, -2.44], ["Al", 2.42, 1.6, -0.67], ["Al", 2.42, -1.6, -0.66], ["Al", -2.61, -1.57, -0.62], ["Al", -2.61, 1.58, -0.61], ["Al", 2.43, 0.0, 1.98], ["Al", -0.12, -3.2, 0.25], ["Al", -0.12, 3.2, 0.25], ["N", 0.54, 0.0, -3.2], ["Al", -2.55, 0.0, 2.02]], "+1": [["N", -2.2, 0.01, 0.19], ["N", 0.76, -1.94, -0.89], ["N", 0.76, 1.95, -0.89], ["N", 0.69, 0.0, 2.28], ["Al", -0.02, -1.57, -2.47], ["Al", -0.02, 1.58, -2.47], ["Al", -2.51, -1.56, -0.65], ["Al", -2.51, 1.57, -0.65], ["N", 3.04, 0.0, 0.15], ["Al", 2.54, -1.58, -0.72], ["Al", 2.54, 1.58, -0.72], ["Al", -2.47, 0.0, 1.97], ["Al", 0.0, -3.17, 0.17], ["Al", 0.0, 3.18, 0.18], ["Al", 2.57, 0.0, 1.91], ["Al", -0.06, -1.67, 2.74]], "-1": [["B", 0.71, -1.56, -0.95], ["N", 0.85, -0.32, 2.03], ["N", 0.94, 1.63, -1.26], ["N", -2.26, -0.32, -0.19], ["Al", 0.18, 2.83, -0.16], ["Al", -2.31, -0.33, 1.63], ["Al", 0.18, 1.27, 2.57], ["Al", -2.37, 1.26, -1.06], ["Al", 0.19, 1.21, -2.86], ["Al", 2.64, -0.34, 1.62], ["Al", 2.72, 1.22, -1.07], ["Al", 0.19, -1.91, 2.54], ["N", -1.67, 2.72, -0.17], ["Al", -2.36, -1.9, -1.06], ["N", 1.22, -2.64, -1.43], ["N", -1.71, 1.21, 2.49]], "-2": [["B", 0.8, 0.0, 1.87], ["N", 0.81, -1.86, -1.02], ["N", 0.81, 1.86, -1.02], ["N", -2.32, 0.0, 0.03], ["Al", -2.38, 0.0, 1.86], ["Al", -2.45, -1.59, -0.82], ["Al", -2.45, 1.6, -0.82], ["Al", 0.08, -1.55, -2.67], ["Al", 0.08, 1.55, -2.66], ["Al", 0.08, -3.09, 0.08], ["Al", 0.08, 3.1, 0.08], ["Al", 2.61, -1.55, -0.84], ["Al", 2.61, 1.55, -0.84], ["N", 3.27, 0.0, -0.03], ["N", 0.64, 0.0, 3.22], ["Al", 2.86, 0.0, 1.76]], "-3": [["B", 0.92, 0.0, 1.82], ["N", 0.86, -1.83, -1.08], ["N", 0.85, 1.83, -1.08], ["N", -2.38, 0.0, -0.08], ["Al", -2.26, 0.0, 1.76], ["Al", -2.41, -1.6, -0.89], ["Al", -2.41, 1.61, -0.89], ["Al", 0.14, -3.07, 0.02], ["Al", 0.13, 3.07, 0.02], ["Al", 0.14, -1.54, -2.73], ["Al", 0.14, 1.55, -2.73], ["Al", 2.67, -1.53, -0.89], ["Al", 2.67, 1.54, -0.89], ["Al", 0.02, -1.7, 2.85], ["Al", 0.01, 1.71, 2.85], ["N", 0.79, 0.01, 3.24]]}}}, "notes": {"on all the methods": ["Charges from +5 to −3 were calculated, in a supercell of 96 atoms whose images lie 9.8 Å apart. There, at one mean-value k-point, away from Γ, VASP relaxed 247 defect structures with PBEsol, and then, with r²SCAN, the best at each charge that the defect held. A relaxation stops, often at its first step in the second functional, once it is predicted to gain under 4 meV more in the first or 8 meV in the second (16 after its first step), and that gain is counted. One that runs out of steps may have up to 50 meV left. The size correction (after Kumagai and Oba) uses a static permittivity of 8.9 to 9.6 by axis. Of the structures in PBEsol, 120 began from random places, at charges of +5, +4, +2, +1 and 0, and 23 of these came to no usable end. An earlier best structure at each such charge was also relaxed further in PBEsol, towards a tolerance of 0.2 meV. Where PBEsol left other forms near the best there, the lowest few were relaxed in r²SCAN too. Last, ten in PBEsol began from the best structure of a nearby charge, which led to a lower state at a charge of −1. That stage, with its finds carried to nearby charges, lowered the first supercell's own state by 0.35 eV at +2, 0.28 eV at +1 and 1.52 eV at −1. Since the first supercell's size can decide between close structures, three more of them, at charges of +2, +1 and 0, were relaxed in r²SCAN in a larger one too. So was one that came of relaxing a winner's structure at a nearby charge in the first supercell, at a charge of +3. For the charge +2 such a structure lies 0.21 eV (4% of HSE06's gap) below the earlier choice there, and 0.35 eV above it in the first supercell. It takes that one's place in both cells. For the charge +1 such a structure lies 0.30 eV (6% of HSE06's gap) below the earlier choice there, and 0.27 eV above it in the first supercell. It takes that one's place in both cells. Unless it was supplied later, a structure that was replaced didn't go on to the hybrids, in which it could be the lower. After all that, seven more structures were supplied, since other runs of ours suggested a lower state or a further stable charge. At −1 there was one that we had reached by relaxations, at this charge or others, from a starting structure with the guest in a host atom's place and that atom beside it. At +4, +3, +2, +1, −2 and −3 there were six that we had reached by relaxations, at this charge or others, from a structure that our searches by DFT had found for another guest in this crystal. Each was relaxed in r²SCAN in the first supercell and, if it was sound there, in the larger one, which decides. That lowered r²SCAN's own state by 1.17 eV at +4, 2.28 eV at +3, 1.80 eV at +2, 0.85 eV at +1 and 0.83 eV at −1. At −2 and −3 it gave the only state that the defect holds by itself in r²SCAN. This study's search in PBEsol hadn't reached −2 and −3. Each form that we had reached so was also tried in PBEsol at any nearby charge where it seemed promising, and only the best were supplied.", "But for what was supplied, only its likeliest places and some random ones were calculated, so a lower one may have been missed.", "A guest that takes a host atom's site, and leaves that atom between the others, can count as this defect too, but the search often misses such forms. The values aren't compared with those of the two as separate defects, which may cost less.", "Only the nearest neighbours are listed, so longer bonds may be left out.", "Every value leaves out spin–orbit coupling, which in r²SCAN hardly changes the host's gap.", "The host was relaxed with its symmetry kept. On a coarser k-mesh that both codes took, VASP's gap with the supercell's PAW files differs from our DFT code's in HSE06 by −0.005 eV (−0.1%), and in DD-RSH-CAM by −0.019 eV (−0.3%).", "DD-RSH-CAM's share of exact exchange comes from the electronic permittivity in r²SCAN, and wasn't made self-consistent. Fitted to the screening in the random-phase approximation on r²SCAN's bands, its inverse range is 1.45 Å⁻¹.", "The search can still miss a lower structure. In 91 settled defects of a random sample, twelve further random starting structures at each charge that they held lowered the least energy at some Fermi level by over 0.1 eV in 11, in r²SCAN's first supercell. The median of those falls was 0.4 eV (17% of the gap), and the largest 1.9 eV. Counting unstable charges too, 27 of 424 states fell by over 0.1 eV. This record's search had one more round than was tested there, and how often that still misses a structure wasn't measured.", "At a charge of +2 and +1, the search's last stage replaced its earlier state, for a gain of under 0.5 eV. That earlier state could still be the lower in a larger supercell or a hybrid.", "To scale any error here, 0.1 eV is 2% of this crystal's gap in HSE06. The tests and other runs of ours that the methods' notes cite mostly used earlier builds of the programs."], "on r²SCAN": ["Aligned by the mean electrostatic potential, HSE06's valence-band top lies 0.65 eV below r²SCAN's, and its conduction-band bottom 0.08 eV above r²SCAN's, whose gap is 4.35 eV with the supercell's settings. Unless it is said below, a deep level stays put while those edges move, so its depth changes by that edge's shift.", "With r²SCAN, VASP also relaxed the states that are stable or nearly so in a larger supercell, of 240 atoms whose images lie 14.4 Å apart, and corrected them likewise. That changed their energies by −0.19 eV at +4, +0.05 eV at +3, +0.11 eV at +2, −0.02 eV at +1, −0.14 eV at 0, −0.38 eV at −1, −0.19 eV at −2 and −0.12 eV at −3. The results include those changes, while the structures and the relaxation that follows a capture are the first cell's. Any other charge takes the change of the nearest one that was repeated, or of that one's earlier structure where the larger cell chose another. Counting from the valence-band top, and with the structures that the larger cell chose, the first cell alone gave (+3/+2) at 0.39 eV; (+2/+1) at 1.48 eV; (+1/−1) at 4.10 eV; (−1/−2) at 4.37 eV; (−2/−3) at 4.74 eV. A still larger cell might move (+2/+1), (+1/−1) and (−1/−2) by up to as much again, either way.", "The level (+1/−1) takes more than one electron at once (negative U), and there the charge 0 lies 0.56 eV higher.", "At a charge of +1, it has 4 N at 2.20 to 2.38 Å, and one B atom has moved 3.6 Å away from it. At a charge of +2, with one unpaired electron and 59% of the atoms' spin on one Ag and one N, it has 4 N at 2.17 to 2.41 Å, and one B atom has moved 3.6 Å away from it. At a charge of +3, it has 4 N at 2.10 to 2.44 Å, and one B atom has moved 3.6 Å away from it. At a charge of −1, it has 1 B at 1.96 Å and 3 N at 2.22 to 2.29 Å, and one B atom has moved 1.6 Å away from it. At a charge of −2, with one unpaired electron and 65% of the atoms' spin on one B, one Ag and one N, it has 1 B at 2.04 Å and 3 N at 2.27 to 2.32 Å, and one B atom has moved 2.0 Å away from it.", "At a charge of +2 the defect can capture an electron from the conduction-band bottom, which frees 3.73 eV. The atoms then move, by 1.6 amu^½ Å in mass-weighted distance, and give 0.63 eV to phonons, so the emission peaks at 3.10 eV. Of that relaxation, 0.24 eV is the correction for the cell's size, mostly for the ions' polarisation beyond it. The motion and its forces are only those within the cell. By the forces that set off that motion, the phonons' mean energy is 79 meV, and so the Huang–Rhys factor is 7.9. That makes the band 0.52 eV wide at half its height in the cold, and 0.55 eV at 300 K. The two states' parabolas cross 3.8 eV up, which is the classical barrier to capture without light. Any error in HSE06's gap passes into these energies. Stiff modes rule the phonons' mean energy, so the Huang–Rhys factor is a lower bound. This isn't the light of a transition within Ag's own d or f shells, which wasn't calculated. The electron is taken from its band's edge, though by this method it first traps itself in this crystal, by perhaps 0.32 eV, which would lower the zero-phonon line by as much. In our tests of an earlier version of this method in GaN, emission peaks were 0.15 to 0.9 eV too low, or 4 to 26% of its gap.", "Where Ag has a partly filled d or f shell, its levels are less sure, since r²SCAN misplaces such a shell. That near the conduction-band bottom, and at so high a charge, (−2/−3) may not lie in the gap at all, given the error of the correction for the cell's size. The study stops at a charge of −3, though the defect may have room for more electrons. So a level may be missing, and the formation energy too high where the Fermi level is high.", "With the Fermi level at the valence-band top, the formation energy is 1.30 eV at a charge of +5. By these runs that charge is never stable, and in a larger cell the defect may not keep it.", "With the Fermi level less than 0.16 eV above the valence-band top its energy is below zero, so it would form until it had pushed the Fermi level back.", "At a charge of +4, where it isn't stable, the last carriers may be the band's own, which only so small a cell holds near the defect. The size correction reaches 3.3 eV in the first supercell, so the energy at a charge of +4 and +3 is less sure. The level (+3/+2) lies inside r²SCAN's own valence band, and would leave the gap if it moved with that edge to HSE06's. By this method, the last electron at a charge of −3 is bound hardly more deeply, if at all, than one that traps itself in the perfect crystal, which gains perhaps 0.32 eV with its self-interaction avoided. So it may belong or pass to the host, and that charge may not be stable. Its structure at a charge of −3 isn't described here, and may differ by bonds that are broken or made. HSE06 often makes so wide a gap too narrow, by a few tenths of an eV or, in the widest, by over 2 eV, so levels may lie further from one edge or both than is given, and one just inside the true gap may be missed. The edges' error also passes into the formation energies of charged states, and of those with a shallow or localised carrier.", "The chemical potentials rest on energies at 0 K in r²SCAN, by our DFT code, of the elements, the host and any competing phases, each relaxed within its symmetry and searched for lower magnetic states in small cells. Those phases were picked from lists of known and predicted crystals by earlier calculations and learned potentials' estimates, so one may have been missed. Unmeasured cells that seem to be only the host with a little of the guest weren't counted.", "At a charge of +3, +2, +1, −1, −2 and −3 it has in effect taken one B's site in the first supercell, so the atom without a site is the host's."], "on HSE06": ["Our DFT code then relaxed the perfect cell and 14 of the defect's structures in HSE06, on the same lattice. The perfect cell's atoms moved by up to 0.01 Å, which gained 0.01 eV, and the defect's structures were given the same moves beforehand. The valence-band top and the gap of 5.04 eV are HSE06's by our DFT code for the crystal's own cell, whose atoms were relaxed likewise, but on a k-mesh and with its symmetry kept. That narrowed the gap by 0.04 eV.", "At each structure's end our DFT code searched for a lower electronic state, with the net spin free. The atoms were held in that search, so it can miss a state that is lower only once they have moved. For the states that count it found none more than 0.03 eV lower.", "Last, this hybrid relaxed the defect straight from each supplied structure. At +4, +3, +2, +1, −1, −2 and −3 that gave the state that counts, whose gain on relaxing is from there.", "With r²SCAN, VASP also relaxed the states that are stable or nearly so in a larger supercell, of 240 atoms whose images lie 14.4 Å apart, and corrected them likewise. That changed their energies by −0.19 eV at +4, +0.05 eV at +3, +0.11 eV at +2, −0.02 eV at +1, −0.14 eV at 0, −0.38 eV at −1, −0.19 eV at −2 and −0.12 eV at −3. HSE06 wasn't run in that cell, and its energies at those charges are given the same changes. A still larger cell might move a level by up to as much again, either way. Any other charge takes the change of the nearest one that was repeated, or of that one's earlier structure where the larger cell chose another.", "As the Fermi level rises through the gap, the defect's charge goes from +3 to +2, then +1, then −1, then −2, then −3. (+3/+2) lies 0.07 eV above the valence-band top and 4.97 eV below the conduction-band bottom. (+2/+1) lies 1.02 eV above the valence-band top and 4.02 eV below the conduction-band bottom. (+1/−1) lies 3.90 eV above the valence-band top and 1.15 eV below the conduction-band bottom. It takes more than one electron at once (negative U), and there the charge 0 lies 0.73 eV higher. (−1/−2) lies 4.49 eV above the valence-band top and 0.56 eV below the conduction-band bottom. (−2/−3) lies 4.62 eV above the valence-band top and 0.43 eV below the conduction-band bottom.", "Counting from the valence-band top, the study from r²SCAN's energies, in HSE06's gap of 5.08 eV on r²SCAN's structure, has (+3/+2) at 0.44 eV; (+2/+1) at 1.36 eV; (+1/−1) at 3.93 eV; (−1/−2) at 4.56 eV; (−2/−3) at 4.81 eV.", "At a charge of +1, it has 4 N at 2.21 to 2.39 Å, and one B atom has moved 3.6 Å away from it. At a charge of +2, with one unpaired electron and 57% of the atoms' spin on one Ag and one N, it has 4 N at 2.16 to 2.40 Å, and one B atom has moved 3.6 Å away from it. At a charge of +3, it has 4 N at 2.08 to 2.45 Å, and one B atom has moved 3.6 Å away from it. At a charge of −1, it has 1 B at 1.98 Å and 3 N at 2.23 to 2.28 Å, and one B atom has moved 1.6 Å away from it. At a charge of −2, with one unpaired electron and 64% of the atoms' spin on one B, one N, one Al and one Ag, it has 1 B at 2.06 Å and 3 N at 2.27 to 2.32 Å, and one B atom has moved 2.0 Å away from it.", "The defect's own relaxation in HSE06 gained 0.05 eV at +5, 0.04 eV at +4, 0.03 eV at +3, 0.02 eV at +2, 0.02 eV at +1, 0.04 eV at 0, 0.01 eV at −1, 0.01 eV at −2 and 0.01 eV at −3.", "At a charge of +2 the defect can capture an electron from the conduction-band bottom, which frees 4.02 eV. The atoms then move, by 1.7 amu^½ Å in mass-weighted distance, and give 0.65 eV to phonons, so the emission peaks at 3.37 eV. Of that relaxation, 0.24 eV is the correction for the cell's size, mostly for the ions' polarisation beyond it. The motion and its forces are only those within the cell. By the forces that set off that motion, the phonons' mean energy is 78 meV, and so the Huang–Rhys factor is 8.3. That makes the band 0.53 eV wide at half its height in the cold, and 0.56 eV at 300 K. The two states' parabolas cross 4.4 eV up, which is the classical barrier to capture without light. Any error in HSE06's gap passes into these energies. Stiff modes rule the phonons' mean energy, so the Huang–Rhys factor is a lower bound. This isn't the light of a transition within Ag's own d or f shells, which wasn't calculated. This hybrid's light, as it's calculated here, wasn't checked against measurement.", "Where Ag has a partly filled d or f shell, its levels are less sure, since its starting structures and spins come mostly from semilocal functionals, and a hybrid too can misplace such a shell. That near the valence-band top, and at so high a charge, (+3/+2) may not lie in the gap at all, given the error of the correction for the cell's size. The study stops at a charge of −3, though the defect may have room for more electrons. So a level may be missing where the Fermi level is high.", "The charge −2 is stable by only 0.06 eV, which is within this method's error, so it may not be stable at all. In the study in r²SCAN, the last electron at a charge of −3 is bound hardly more deeply, if at all, than one that traps itself in the perfect crystal, which gains perhaps 0.32 eV with its self-interaction avoided. So it may belong or pass to the host, and that charge may not be stable. HSE06 often makes so wide a gap too narrow, by a few tenths of an eV or, in the widest, by over 2 eV, so levels may lie further from one edge or both than is given, and one just inside the true gap may be missed.", "At a charge of +3, +2, +1, −1, −2 and −3 it has in effect taken one B's site in the first supercell, so the atom without a site is the host's."], "on DD-RSH-CAM": ["Our DFT code then relaxed the perfect cell and 14 of the defect's structures in DD-RSH-CAM, on the same lattice. The perfect cell's atoms hardly moved. The valence-band top and the gap of 5.89 eV are DD-RSH-CAM's by our DFT code for the crystal's own cell, whose atoms were relaxed likewise, but on a k-mesh and with its symmetry kept. That hardly changed the gap. DD-RSH-CAM's share of exact exchange falls from 100% at short range to 23% at long range, which is the inverse of the crystal's electronic permittivity, and is half way between at 0.3 Å.", "At each structure's end our DFT code searched for a lower electronic state, with the net spin free. The atoms were held in that search, so it can miss a state that is lower only once they have moved. At a charge of +3 the state that counts is that search's, with opposed moments and no net spin, and lies 0.13 eV below the state with no net spin from which the search began, which is part of its gain on relaxing.", "Last, this hybrid relaxed the defect straight from each supplied structure. At +4, +3, +2, +1, −1, −2 and −3 that gave the state that counts, whose gain on relaxing is from there.", "With r²SCAN, VASP also relaxed the states that are stable or nearly so in a larger supercell, of 240 atoms whose images lie 14.4 Å apart, and corrected them likewise. That changed their energies by −0.19 eV at +4, +0.05 eV at +3, +0.11 eV at +2, −0.02 eV at +1, −0.14 eV at 0, −0.38 eV at −1, −0.19 eV at −2 and −0.12 eV at −3. DD-RSH-CAM wasn't run in that cell, and its energies at those charges are given the same changes. A still larger cell might move a level by up to as much again, either way. Any other charge takes the change of the nearest one that was repeated, or of that one's earlier structure where the larger cell chose another.", "As the Fermi level rises through the gap, the defect's charge goes from +4 to +3, then +2, then +1, then −1, then −2, then −3. (+4/+3) lies 0.02 eV above the valence-band top and 5.87 eV below the conduction-band bottom. (+3/+2) lies 0.51 eV above the valence-band top and 5.38 eV below the conduction-band bottom. (+2/+1) lies 1.46 eV above the valence-band top and 4.44 eV below the conduction-band bottom. (+1/−1) lies 4.67 eV above the valence-band top and 1.23 eV below the conduction-band bottom. It takes more than one electron at once (negative U), and there the charge 0 lies 1.00 eV higher. (−1/−2) lies 5.09 eV above the valence-band top and 0.80 eV below the conduction-band bottom. (−2/−3) lies 5.24 eV above the valence-band top and 0.65 eV below the conduction-band bottom.", "Counting from the valence-band top, the study from r²SCAN's energies, in HSE06's gap of 5.1 eV, has (+3/+2) at 0.44 eV; (+2/+1) at 1.36 eV; (+1/−1) at 3.93 eV; (−1/−2) at 4.56 eV; (−2/−3) at 4.81 eV. That puts (+3/+2) 4.65 eV, (+2/+1) 3.73 eV, (+1/−1) 1.16 eV, (−1/−2) 0.53 eV and (−2/−3) 0.27 eV below HSE06's conduction-band bottom.", "At a charge of +1, it has 4 N at 2.23 to 2.41 Å, and one B atom has moved 3.6 Å away from it. At a charge of +2, with one unpaired electron and 60% of the atoms' spin on one N and one Ag, it has 4 N at 2.18 to 2.41 Å, and one B atom has moved 3.6 Å away from it. At a charge of +3, it has 4 N at 2.13 to 2.35 Å, and one B atom has moved 3.6 Å away from it. At a charge of −1, it has 1 B at 2.01 Å, 3 N at 2.24 to 2.31 Å and 1 Al at 2.80 Å, and one B atom has moved 1.6 Å away from it. At a charge of +4, with one unpaired electron and 69% of the atoms' spin on three N, it has 4 N at 2.20 to 2.26 Å, and one B atom has moved 3.6 Å away from it.", "At a charge of +5 it can rearrange, but the best such structure that was found misses being stable by 0.34 eV where it comes nearest: it has 3 N at 2.22 to 2.42 Å and 1 Al at 2.68 Å, and one N atom has moved 1.7 Å away from it, and two N have formed a bond of 1.24 Å.", "The defect's own relaxation in DD-RSH-CAM gained 0.13 eV at +5, 0.15 eV at +4, 0.16 eV at +3, 0.03 eV at +2, 0.04 eV at +1, 0.07 eV at 0, 0.04 eV at −1, 0.04 eV at −2 and 0.04 eV at −3.", "At a charge of +2 the defect can capture an electron from the conduction-band bottom, which frees 4.44 eV. The atoms then move, by 1.5 amu^½ Å in mass-weighted distance, and give 0.67 eV to phonons, so the emission peaks at 3.77 eV. Of that relaxation, 0.25 eV is the correction for the cell's size, mostly for the ions' polarisation beyond it. The motion and its forces are only those within the cell. By the forces that set off that motion, the phonons' mean energy is 79 meV, and so the Huang–Rhys factor is 8.5. That makes the band 0.54 eV wide at half its height in the cold, and 0.57 eV at 300 K. The two states' parabolas cross 5.3 eV up, which is the classical barrier to capture without light. Any error in DD-RSH-CAM's gap passes into these energies. Stiff modes rule the phonons' mean energy, so the Huang–Rhys factor is a lower bound. This isn't the light of a transition within Ag's own d or f shells, which wasn't calculated. This hybrid's light, as it's calculated here, wasn't checked against measurement.", "Where Ag has a partly filled d or f shell, its levels are less sure, since its starting structures and spins come mostly from semilocal functionals, and a hybrid too can misplace such a shell. That near the valence-band top, and at so high a charge, (+4/+3) may not lie in the gap at all, given the error of the correction for the cell's size. The study stops at a charge of −3, though the defect may have room for more electrons. So a level may be missing where the Fermi level is high.", "The charge −2 is stable by only 0.08 eV, which is within this method's error, so it may not be stable at all. In the study in r²SCAN, the last electron at a charge of −3 is bound hardly more deeply, if at all, than one that traps itself in the perfect crystal, which gains perhaps 0.32 eV with its self-interaction avoided. So it may belong or pass to the host, and that charge may not be stable.", "The search can miss holes that are trapped on separate anions, and the hybrid was given a further start for them only where its notes say so, on one choice of atoms. So a state with several holes may lie lower than any here, by some tenths of an eV or more, which would move or add levels on the valence band's side.", "At a charge of +4, +3, +2, +1, −1, −2 and −3 it has in effect taken one B's site in the first supercell, so the atom without a site is the host's."]}, "run_times": ["HSE06 single point, with a search for lower states, in our DFT code (96 atoms): 156 s on 8 vCPUs (AMD EPYC).", "HSE06 relaxation, with a search for lower states, in our DFT code, 8 runs (96 to 97 atoms): 151 to 989 s each on 8 vCPUs (AMD EPYC, Intel Xeon).", "HSE06 band edges of the host in our DFT code (16 atoms): 18 s on 16 vCPUs (AMD EPYC).", "HSE06 relaxation of the host's own cell in our DFT code (16 atoms): 50 s on 8 vCPUs (AMD EPYC).", "HSE06 band edges of the host in our DFT code (16 atoms): 128 s on 8 vCPUs (Intel Xeon).", "DD-RSH-CAM single point, with a search for lower states, in our DFT code (96 atoms): 243 s on 8 vCPUs (AMD EPYC).", "DD-RSH-CAM relaxation, with a search for lower states, in our DFT code, 8 runs (96 to 97 atoms): 151 to 3,088 s each on 8 vCPUs (AMD EPYC, Intel Xeon).", "DD-RSH-CAM band edges of the host in our DFT code (16 atoms): 27 s on 16 vCPUs (AMD EPYC).", "DD-RSH-CAM relaxation of the host's own cell in our DFT code (16 atoms): 93 s on 8 vCPUs (AMD EPYC).", "DD-RSH-CAM band edges of the host in our DFT code (16 atoms): 83 s on 8 vCPUs (AMD EPYC).", "HSE06 relaxation, with a search for lower states, in our DFT code, 7 runs (97 atoms): 15 to 32 s each on one H100.", "HSE06 single point, with a search for lower states, in our DFT code (97 atoms): 13 s on one H100.", "DD-RSH-CAM relaxation, with a search for lower states, in our DFT code, 7 runs (97 atoms): 24 to 68 s each on one H100.", "DD-RSH-CAM single point, with a search for lower states, in our DFT code (97 atoms): 12 s on one H100.", "HSE06 single point of a reference in our DFT code (1 atoms): 20 s on 8 vCPUs (AMD EPYC).", "r²SCAN single point, with a search for lower states, in our DFT code, 7 runs (96 to 97 atoms): 30 to 204 s each on 8 vCPUs (AMD EPYC, AMD EPYC 9755).", "r²SCAN single point of a reference in our DFT code (1 atoms): 7 s on 8 vCPUs (AMD EPYC).", "G₀W₀ of the host in our DFT code (16 atoms): 20 s on 16 vCPUs (AMD EPYC).", "G₀W₀ of a doped supercell in our DFT code, 4 runs (97 atoms): 53 to 103 s each on 16 vCPUs (AMD EPYC 9755, Intel Xeon)."]}